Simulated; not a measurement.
{"formula": "VP", "space_group": "P6_3/mmc", "property": "surface energy and work function", "of": {"face": "(1 0 -1 1)", "termination": "half a plane of V, with P at 1.07 Å beneath it as cut"}, "method": {"name": "r²SCAN on a slab", "program": "dft", "known_error": "In our r²SCAN tests on four faces of Fe and Ni, work functions were 0.25 to 1.0 eV too low, and Fe's mean surface energy matched measurement; other magnets' are untested."}, "notes": ["The slab was started in the crystal's magnetic order, and no other was tried at the face.", "The surface stress is rough: in our test on one face of a metal, it went from 0.8 to 1.9 N/m with the mesh and the thickness.", "The moments are sizes, for each element's outermost atoms, however deep those lie. Each is within a sphere whose radius is about 0.4 of its atom's shortest bond, so a change in that bond at the face changes the value by that alone.", "The cut leaves half of one plane on each side, and a face that ends in a whole plane can have very different values.", "The slab is bare and stoichiometric. A learned potential (PET-OMat) chose its cut and starting positions, from which r²SCAN relaxed it. A reconstruction may have been missed, and no other thickness was tried.", "The remaining notes are on the crystal's structure and ground state.", "A non-collinear magnetic order, of which none was calculated, may be lower.", "r²SCAN can give a metal moments that are too large, or that the real one lacks, and can choose the wrong order."], "caution": "The crystal's structure or ground state is in some doubt; see the notes after the results.", "structure": {"cell": {"a": 3.267, "c": 6.054}, "sites": [["V", "2a", 0, 0, 0], ["P", "2c", "1/3", "2/3", 0.25]], "relaxed_in": "r²SCAN", "starting_structure": "a measured one from the Crystallography Open Database", "slab": {"atoms": 80, "thickness_A": 12.8, "surface_cell": {"a": 6.54, "b": 13.76, "gamma": 103.9}}}, "values": {"surface_energy_J_per_m2": 2.02, "work_function_eV": 4.09, "tensile_surface_stress_averaged_over_directions_N_per_m": 0.3, "outer_atoms_move_out_from_slab_middle_A": {"V": -0.22}, "moment_within_spheres_of_topmost_atoms_μB": {"V": 1.67}, "their_moment_within_spheres_in_the_crystal_μB": {"V": 1.14}}, "ground_state": {"method": "r²SCAN", "program": "dft", "energy_above_hull_meV_per_atom": 0, "magnetic_order": "antiferromagnetic"}, "notes_on_the_results": {"notes": ["The cut breaks 22.9 V–P (2.42 Å) and 22.9 V–V (3.03 to 3.27 Å) bonds per nm², for the two new faces together.", "Another cut of this face gives 2.03 J/m², as the mean of its two sides.", "The remaining notes are on the crystal's structure and ground state.", "Only estimates put some other structures of this formula higher, so one may still be lower. They rest partly on a stored DFT result in the DFT code's r²SCAN+rVV10, shifted by a fit to the scale of the DFT code's r²SCAN, and partly on a structure that a learned potential relaxed, and DFT didn't.", "In its magnetic order, a distortion strains the crystal by up to 0.3%, which is averaged out in the structure that is given."]}, "run_times": {"this_property": ["The learned potential PET-OMat, first guess at the structure, which DFT may not use (8 atoms): 10 s on 4 vCPUs (AMD EPYC).", "The learned potential PET-OMat, screening and relaxations of candidate slabs, 3 runs (at most 96 atoms): from 22 s (1 face) to 2.7 min (13 faces) on 16 vCPUs, summing to 4.3 min.", "r²SCAN relaxation in a fixed cell, 4 runs (spin-polarised, cell with vacuum): from 22 s (16 atoms, 72 k-points, 4 steps) to 3.0 min (80 atoms, 18 k-points, 5 steps) on 16 vCPUs (AMD EPYC), summing to 7.9 min.", "r²SCAN single point, 8 runs (spin-polarised): from 13 s (8 atoms, 1,836 k-points) to 3.7 min (80 atoms, 36 k-points, cell with vacuum) on 16 vCPUs (AMD EPYC), summing to 12 min.", "Together these used 6.3 vCPU-hours.", "These runs were for 4 cuts of its faces together."]}}